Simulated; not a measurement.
{"formula": "K3Au3Sb2", "space_group": "R-3m", "property": "point defect", "of": {"defect": "Tb on Au's site"}, "method": {"name": "HSE06 supercell at one k-point, with the atoms held where r²SCAN+rVV10 left them after a search in PBEsol, and corrected for its size, with the 4f electrons of Tb held in the core, as many as Tb³⁺ has", "program": "VASP 6.6.1, with our DFT code for the band gap and the permittivities, and pydefect 0.10.1 for the correction", "known_error": "This sort of defect wasn't checked systematically, but donors' levels deeper than 0.1 eV were 0.3 eV from measured ones on average, and anion vacancies' 0.5 eV; any level at which the 4f shell of Tb gains or loses an electron is missing, and so is any charge that needs one."}, "notes": ["Charges from +2 to −2 were calculated, in a supercell of 48 atoms whose images lie 11.8 Å apart. There, at one mean-value k-point, away from Γ, VASP relaxed 19 defect structures with PBEsol, and then, with r²SCAN+rVV10, the best at each charge that the defect held. A relaxation stops, often at its first step in the second functional, once it is predicted to gain under 4 meV more in the first or 8 meV in the second, and that gain is counted. One that runs out of steps may have up to 50 meV left. The size correction (after Kumagai and Oba) uses a static permittivity of 14.5 to 17.2 by axis.", "The 4f electrons of Tb are held in the core, so any band edge, level or trapping that they would bring is left out.", "Only the nearest neighbours are listed, so longer bonds may be left out.", "The remaining notes are on the crystal's structure and ground state.", "Without spin–orbit coupling, a narrow gap in r²SCAN+rVV10 of a compound of Sb, Te, Hg or Tl can be too wide as well as too narrow.", "With spin–orbit coupling a gap in r²SCAN+rVV10 is usually too narrow, so it needn't be nearer the real one than the gap without."], "caution": "Some of these results are doubtful; see the notes after them.", "values": {"host_band_gap_eV": 1.39, "stable_charges": [2, 1, 0], "transition_levels": [{"charges": "+2/+1", "above_valence_band_eV": 0.5, "below_conduction_band_eV": 0.9}, {"charges": "+1/0", "above_valence_band_eV": 1.18, "below_conduction_band_eV": 0.21}]}, "structure": {"cell": {"a": 6.154, "c": 21.542}, "sites": [["K", "3a", 0, 0, 0], ["K", "6c", 0, 0, 0.4204], ["Au", "9d", 0.5, 0, 0.5], ["Sb", "6c", 0, 0, 0.2599]], "relaxed_in": "r²SCAN+rVV10", "starting_structure": "a measured one from the Crystallography Open Database"}, "ground_state": {"method": "r²SCAN+rVV10", "program": "our DFT code", "energy_above_hull_meV_per_atom": 0, "magnetic_order": "none"}, "notes_on_the_results": {"notes": ["VASP then ran HSE06 on four of the defect's structures and on the perfect cell, with the atoms held. Those are the states that were stable in r²SCAN or might become so, and the hybrid hasn't tested any other charge. The valence-band top is the perfect cell's highest level, moved by r²SCAN's step from its k-point to the true top, and the gap of 1.4 eV is HSE06's by our DFT code. These values leave out spin–orbit coupling, which narrows the ground state's gap by 0.31 eV.", "As the Fermi level rises through the gap, the defect's charge goes from +2 to +1, then 0. (+2/+1) lies 0.50 eV above the valence-band top and 0.90 eV below the conduction-band bottom. (+1/0) lies 1.18 eV above the valence-band top and 0.21 eV below the conduction-band bottom. No negative state was found to be stable in the gap (though the crossing (0/−1) lies only 0.40 eV inside the conduction band).", "Counting from the valence-band top, the study from r²SCAN+rVV10's energies, in the same gap, has (+2/+1) at 0.53 eV; (+1/0) at 1.17 eV.", "At a charge of +2, it has 4 Au at 2.91 Å, 2 Sb at 2.97 Å and 4 K at 3.76 to 3.80 Å, where Au had 2 Sb at 2.68 Å, 4 Au at 3.08 Å and 4 K at 3.52 Å. At a charge of +1, with one unpaired electron and 54% of the atoms' spin on one Tb, it has 4 Au at 2.93 Å, 2 Sb at 2.96 Å and 4 K at 3.74 Å, where Au had 2 Sb at 2.68 Å, 4 Au at 3.08 Å and 4 K at 3.52 Å. At a charge of 0, it has 4 Au at 2.90 to 2.96 Å, 2 Sb at 2.95 Å and 4 K at 3.72 Å, where Au had 2 Sb at 2.68 Å, 4 Au at 3.08 Å and 4 K at 3.52 Å.", "In r²SCAN another spin lay about as low at a charge of 0. The hybrid wasn't run with that spin, so such a charge may be more stable than it seems here."]}, "run_times": {"this_property": ["Our DFT code, r²SCAN single point, 2 runs (8 atoms): 7 s (50 k-points) and 10 s (196 k-points) on 4 vCPUs (AMD EPYC).", "Our DFT code, r²SCAN single point with band energies, 2 runs (8 atoms, 50 k-points): 9 s (bands at 26 k-points) and 13 s (bands at 48 k-points) on 4 vCPUs (AMD EPYC).", "Our DFT code, HSE06 single point with band energies (8 atoms, 108 k-points, bands at 2 k-points): 86 s on 16 vCPUs (Intel Xeon).", "Our DFT code, r²SCAN single point with band energies (8 atoms, 108 k-points, bands at 4 k-points): 8 s on 4 vCPUs (Intel Xeon).", "Our DFT code, r²SCAN DFPT Γ-point phonons, permittivity and Born charges with their ground state (8 atoms, 108 k-points, 7×7×7 k-mesh for the density and further k-points of its own for the field's response): 2.6 min on 16 vCPUs (Intel Xeon).", "pydefect, finite-size charge corrections, 21 runs: 2 to 3 s each on 4 vCPUs, summing to 46 s.", "Its runs, timed or not, include those on the perfect crystal, and the semilocal search for the defect's structures."]}}